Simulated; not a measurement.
{"formula": "Ba2CuAl", "space_group": "R3m", "property": "magnetic ground state among collinear orders", "method": {"name": "r²SCAN+rVV10", "program": "dft", "known_error": "On metals with no moment on V to Ni or in an f shell in our tests, it told rightly whether a magnet has a net moment or is an antiferromagnet in 4 of 7, gave moments to 7 of 18 that have no magnetic order, and made weak magnets' moments several times too large. Its competing phases and elements may have used any of our builds. Put on one zero, their energies agreed within 0.13 meV per atom in nine of ten, but about one magnetic run in fifty ended in another state."}, "notes": ["The moments are spins alone, and a site's is that within a sphere whose radius is about 0.4 of its atom's shortest bond.", "A label such as Ba1 counts that element's sites, in the structure's order.", "The polarisation is averaged over about 0.1 eV."], "caution": "Some of these results are doubtful; see the notes after them.", "values": {"magnetic_order": "ferromagnetic", "kind_of_order_is_decided_in_this_method": false, "net_moment_μB_per_formula_unit": 0.56, "magnetisation_T": 0.043, "site_moments_μB": {"Ba1": 0.04, "Ba2": 0.04, "Al": 0.04}, "spin_polarisation_at_fermi_level_percent": 25, "list_of_orders": [{"order": "parallel spins", "energy_meV_per_magnetic_atom": 0}, {"order": "no moments", "energy_meV_per_magnetic_atom": 8.0}]}, "structure": {"cell": {"a": 4.501, "c": 26.277}, "sites": [["Ba", "3a", 0, 0, 0], ["Ba", "3a", 0, 0, 0.1683], ["Cu", "3a", 0, 0, 0.4175], ["Al", "3a", 0, 0, 0.751]], "relaxed_in": "r²SCAN+rVV10", "starting_structure": "a calculated one from the Alexandria database"}, "ground_state": {"method": "r²SCAN+rVV10", "program": "dft", "energy_above_hull_meV_per_atom": 77}, "notes_on_the_results": {"notes": ["By their coarse meshes of k-points, the list's energies can be several meV off.", "The magnetic order is undecided, since no order with opposed spins was tried. The values are for parallel spins. DFT often gives a metal weak moments that the real one lacks, so this one's may not be real.", "This is the lowest state found from two collinear starts. The list's distances and energies, per Ba or Al atom, are from rougher runs with fewer k-points, on the structure relaxed from parallel spins. With the two compared states relaxed and with the full k-points, the best other state lies 4.3 meV per Ba or Al atom higher. Most of the moment lies outside the spheres of the atoms that count as magnetic, so these energies aren't couplings between those atoms' spins."]}}